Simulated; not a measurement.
{"formula": "YV2Fe5Co5", "space_group": "Imm2", "property": "Bader charges", "method": {"name": "r²SCAN, with Bader's analysis of the density", "program": "our DFT code", "known_error": "In our tests on over 100 crystals, our DFT code's and VASP's mean charges of an element differed by 0.01 e in the median, and by about 0.3 e at most, in perchlorates, where our DFT code's match a calculation with all the electrons."}, "notes": ["Sites are numbered by element in the order of the structure's list, and are given only where an element's atoms differ by 0.05 e or more.", "A Bader charge is not an oxidation state: in a salt it's usually smaller, and in an alloy it also counts how the atoms share the space.", "Our own script averages the atoms' charges, and gives any maximum of the density on a bond between two like atoms of a non-metal or metalloid to those atoms.", "Electrons between the atoms, as in an electride, count as an atom's unless the density has a maximum there.", "The remaining notes are on the crystal's structure and ground state.", "r²SCAN puts the magnetic metals Cr, Fe and Co too low in energy beside many of their compounds, so one that has been made can seem unstable, most of all where that element is among its competing phases.", "r²SCAN can give a metal moments that are too large, or that the real one lacks, and can choose the wrong order."], "values": {"mean_charges_e": {"Y": 1.67, "V": 0.77, "Fe": -0.23, "Co": -0.41}, "charges_of_unlike_sites_e": {"Co1": -0.53, "Co2": -0.53, "Co3": -0.23}, "mean_basin_volumes_Å3": {"Y": 14.2, "V": 11.1, "Fe": 12.8, "Co": 13.6}}, "structure": {"cell": {"a": 4.695, "b": 8.495, "c": 8.431}, "sites": [["Y", "2a", 0, 0, 0], ["V", "2a", 0, 0, 0.3594], ["V", "2a", 0, 0, 0.6405], ["Fe", "2b", 0, 0.5, 0.2765], ["Fe", "8e", 0.2487, 0.2537, 0.746], ["Co", "2b", 0, 0.5, 0.7203], ["Co", "4d", 0, 0.2714, 0.4932], ["Co", "4d", 0, 0.363, 1.0003]], "relaxed_in": "r²SCAN", "starting_structure": "a calculated one from the Materials Project"}, "ground_state": {"method": "r²SCAN", "program": "our DFT code", "energy_above_hull_meV_per_atom": 150, "magnetic_order": "ferrimagnetic"}, "run_times": {"this_property": ["Our DFT code, r²SCAN single point with Bader charges (13 atoms, 540 k-points, spin-polarised): 2.7 min on 16 vCPUs (Intel Xeon)."]}}